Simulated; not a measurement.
{"fragment": "MoO2I2", "formula": "MoO2I2", "covered_by": "NH*, 14 in the cell, or 12.6 a nm²", "face": "Mo(321)", "about": "Part of a network of reactions for the thermal atomic layer deposition of Mo on itself. The slab was cut from the crystal at rev-vdW-DF2's lattice (a = 3.149 Å), and is 8.2 Å thick, with its lowest 45% of atoms held. It has narrow (110) terraces, between close-packed steps. In rev-vdW-DF2's tests of this slab with Cl, CO and an adatom, a finer k-mesh than the energies' moved an energy of adsorption by up to 0.02 eV (0.9%), a wider cell (where the site was the same) by 0.010 eV (0.5%), and more held layers by 0.007 eV (0.4%), where the percentages are of those energies' mean size.", "method": "Plane-wave PAW DFT in our DFT code. rev-vdW-DF2 made the structures and vibrations, from starts that learned potentials proposed, and r²SCAN+rVV10, optB88-vdW and RPBE are single points on those structures. optB88-vdW is close kin to rev-vdW-DF2, so their agreement shows little. RPBE has no dispersion, so it binds large fragments too weakly, to the slab and to each other. A star marks what is adsorbed. Energies are electronic, with no zero-point energy unless they say so. PET-MAD ran with D3 dispersion. The slab is Mo66, with its lowest 30 atoms held, in a cell of 1.11 nm² by 25 Å, with a dipole correction. Its k-mesh is 2×2 shifted for structures and 3×3 for energies, which are extrapolated from a Gaussian smearing of 0.2 eV. Each energy had a search for lower electronic states. rev-vdW-DF2's also tested for a magnet, and the other methods have spin only where it found one. In a bond or a structure the slab's atoms are marked (s) and the layer's (l), and z is from the slab's highest atom under the layer alone. Atoms count as bonded within 1.22 times the sum of their covalent radii plus 0.1 Å, and hollows of different stacking aren't told apart. Wavenumbers are with the slab held still, so by the reduced mass the stretch of a bond to one of its atoms is too low, by up to about half where that atom is much the lighter. The layer is held still too, so the stretch of a heavy atom's bond to one of its light atoms can be several times too low. The layer's copies are spectators, and whatever the equation names is added to them. Every structure has that same count, which stay whole on the slab but are arranged anew, and its energy is taken against the layer alone, as its own search arranged it, which needn't be the lowest way. What is added can squeeze the spectators into the rest of a small cell, which can cost more than on a wide face at this coverage. Only a metal atom that is added, bare or in a complex, may bond to spectators, and not if one of its ligands is their like. Any other bond to one counts as another species, and so as another step. Whether such a layer would form, or last at a process's temperature, isn't tested here.", "the_layer_alone_in_rev-vdW-DF2": {"copies_by_their_bonds": {"N to 3 Mo": 6, "N to 4 Mo": 6, "N to 2 Mo": 2}}, "known_errors": ["Against 9 binding energies of H, O and small molecules on Ru, Rh and Ir, derived from measurements, the mean absolute error was 0.33 eV (29% of the mean size) in rev-vdW-DF2, 0.49 (43%) in r²SCAN+rVV10, 0.33 (29%) in optB88-vdW and 0.29 (25%) in RPBE. In rev-vdW-DF2, all of them were too strong. RPBE's error is mostly that of NH₃ and two alkanes, which it binds too weakly or not at all. In rev-vdW-DF2, 7 differences between them of over 0.2 eV (0.61 on average) were 25% off, and 100% had the right sign. So rev-vdW-DF2 missed our pass mark (0.2 eV and 25%, with differences under 50% off and 85% right in sign). Trends between faces are barely tested. No measured case had a halogen, a precursor or a large ligand, or was on Mo or a compound.", "In all 26 whole reactions that were checked against tabulated enthalpies (of metal halides, carbonyls and RuO₄), all four methods put the way from the gaseous precursor to the film too far uphill, by a mean 1.6 to 1.9 eV a molecule (47% to 57% of the mean size). Their spread doesn't show this error, and how it's shared among the steps is unknown.", "That check is of clean faces. Among spectators only two values were checked, water's binding among O on Ru and CO's barrier to burning among O on Rh (with 0.44 of a layer, against the measured 0.5), and the mean absolute error was 0.18 eV (20% of the mean size) in rev-vdW-DF2, 0.33 (37%) in r²SCAN+rVV10, 0.18 (21%) in optB88-vdW and 0.27 (30%) in RPBE. These are too few for a pass.", "A lower arrangement may exist. A fragment that is no step's reactant has seldom had such a start.", "Of 161 random states and tops on covered faces, a search twice as long from another seed found one lower by over 0.1 eV for 29 (18%), by 1.12 eV at most, and only a higher one for 25. It found one for 1 of the 2 that had none.", "In 14 random cases with no spin in the narrower cells, VASP's r²SCAN+rVV10 gave the saddles' heights over their two ends within 0.008 eV of this program's on average (1.0% of their mean size), and 0.04 eV at worst."], "search": "The learned potential PET-MAD relaxed 56 starts, and then 32 changes to the lowest. The starts brought the free molecule down onto the layer or into a hole in it, or took its poses from the clean face, so a lower form may lie behind a barrier. Some were set aside, as two spectators came within bonding distance (21 starts); it broke up (4 starts); it bonded to a spectator (1 start). Another learned potential relaxed the lowest again. DFT relaxed 2 of the proposed structures.", "reaction": "MoO2I2(g) → MoO2I2*", "its_energy_eV": {"covered": {"rev-vdW-DF2": -4.07, "r²SCAN+rVV10": -4.65, "optB88-vdW": -4.14, "RPBE": -2.26, "range": "2.39 eV, 63% of their mean size (0.58 eV without RPBE)", "signs": "agree"}, "clean": {"rev-vdW-DF2": -7.06, "r²SCAN+rVV10": -7.81, "optB88-vdW": -6.9, "RPBE": -4.81}}, "rise_from_the_clean_face_eV": {"rev-vdW-DF2": 3.0, "r²SCAN+rVV10": 3.17, "optB88-vdW": 2.76, "RPBE": 2.55, "range": "0.62 eV, 22% of their mean size (0.41 eV without RPBE)", "signs": "agree"}, "entrance": "PET-MAD pressed the molecule through the layer onto the slab and lifted it off in several ways, and DFT relaxed only the highest point of the lowest one or two, with the height of its centre held and springs that keep its bonds from stretching far, which can raise it. A point whose layer then moved by over 0.8 Å is passed over, so the easiest way in may be lower. It lay 4.5 Å from the slab, and at -0.83 eV against the free molecule in rev-vdW-DF2. So no clear barrier over the gas was seen, but the potential may hide one further in. The layer moved by up to 0.3 Å in that relaxation, so a point further in may lie higher.", "in_rev-vdW-DF2": {"bonded": "Mo to 2 Mo; I to 2 Mo; O to 2 Mo", "bonded_on_the_clean_face": "Mo to 6 Mo; I to 1 Mo; I to 3 Mo; O to 3 Mo; O to 2 Mo", "bonds_to_the_slab_Å": {"Mo1–Mo(s)": [2.59, 2.95], "I2–Mo(s)": [2.88, 3.35], "O5–Mo(s)": [2.02, 2.13]}, "own_bonds_Å": {"Mo1–I2": 2.86, "Mo1–I3": 2.77, "Mo1–O4": 1.69, "Mo1–O5": 2.06}, "bader_charge_e": -1.32, "bader_charges_e": {"Mo1": 1.43, "I2": -0.4, "I3": -0.5, "O4": -0.79, "O5": -1.06}, "work_function_eV": {"the_layer_alone": 3.3, "with_it": 4.48}, "wavenumbers_cm-1": "31 47 57 66 76 103 137 149 177 215 270 308 417 519 939", "to_the_nearest_spectators_Å": ["I3–H(l) 2.90", "I3–H(l) 2.92", "O5–N(l) 3.01"], "structure_Å": "Mo1 0.00 0.00 2.29; I2 2.31 -1.64 2.68; I3 1.26 2.16 3.48; O4 -1.00 -1.12 3.07; O5 -1.37 1.30 1.47; Mo(s) -0.82 0.23 -0.15; Mo(s) 1.13 -1.55 0.05; Mo(s) 3.20 -3.46 0.01; Mo(s) -2.78 2.13 0.10; H(l) 1.56 4.29 1.54; H(l) 3.44 2.50 1.56; N(l) -3.58 3.34 1.47"}, "doubts": ["Some of these results are doubtful; see the notes after them."], "notes_on_the_results": {"doubts": ["On PET-MAD 8 of 56 starts of MoO2I2* broke up, so it may split where it reaches the slab, as most of those starts put it in a ready hole in the layer. Its state is only the lowest that stayed whole.", "On PET-MAD 84 of 112 starts of MoO2I2* on the clean face broke up, so it may split as it lands. Its state is only the lowest that stayed whole."]}, "run_times": ["a search for a fragment's layers with the learned potential PET-MAD (114 atoms): 2,376 s on 16 vCPUs (AMD EPYC).", "anneals by molecular dynamics, and relaxations with a learned potential, and not DFT (94 atoms): 99 s on one shared H100.", "relaxations with a learned potential, and not DFT, 2 runs (94 to 99 atoms): 1 to 2 s each on one shared H100.", "rev-vdW-DF2 relaxation of a slab in our DFT code, 7 runs (94 to 99 atoms): 75 to 332 s each on 16 vCPUs (AMD EPYC, Intel Xeon).", "rev-vdW-DF2 single point on a slab in our DFT code, with a search for lower electronic states, 6 runs (94 to 99 atoms): 27 to 1,372 s each on 16 vCPUs (AMD EPYC, Intel Xeon).", "a search for a fragment's poses with the learned potential PET-MAD (71 atoms): 1,011 s on 16 vCPUs (AMD EPYC).", "a search for a fragment's poses among spectators with the learned potential PET-MAD (99 atoms): 1,791 s on 16 vCPUs (Intel Xeon).", "a search for spectators' places around a held fragment with the learned potential PET-MAD (99 atoms): 177 s on 16 vCPUs (Intel Xeon).", "r²SCAN+rVV10 single point on a slab in our DFT code, with a search for lower electronic states, 4 runs (94 to 99 atoms): 250 to 4,583 s each on 16 vCPUs (AMD EPYC, Intel Xeon).", "optB88-vdW single point on a slab in our DFT code, with a search for lower electronic states, 4 runs (94 to 99 atoms): 75 to 805 s each on 16 vCPUs (AMD EPYC, Intel Xeon).", "RPBE single point on a slab in our DFT code, with a search for lower electronic states, 4 runs (94 to 99 atoms): 47 to 533 s each on 16 vCPUs (AMD EPYC, Intel Xeon).", "rev-vdW-DF2 force constants of an adsorbate by finite differences in our DFT code (99 atoms): 720 s on 16 vCPUs (Intel Xeon).", "rev-vdW-DF2 relaxation with a molecule's height held in our DFT code, with the learned potential PET-MAD choosing the steps, 2 runs (99 atoms): 506 to 774 s each on 16 vCPUs (AMD EPYC, Intel Xeon)."]}